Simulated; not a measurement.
{"formula": "LiTaIrAl", "space_group": "F-43m", "property": "band gap", "method": {"name": "HSE06, without phonons or spin–orbit coupling, but for the values that name the coupling", "program": "dft", "known_error": "In our tests on nine compounds of Pd, Pt or Ir without moments, none an oxide, fluoride or chloride, HSE06 missed the measured gap by 0.3 eV on average, either way."}, "notes": ["In our tests on eight semiconductors of Ru or Ir, HSE06's gaps were 0.3 eV wider than measured on average, and r²SCAN's were the nearer in six.", "The change that spin–orbit coupling makes to the gap is from HSE06 made self-consistent with it."], "values": {"band_gap_eV": 1.06, "gap_type": "indirect", "valence_top_at": "W", "conduction_bottom_at": "X", "least_direct_gap_eV": 2.06, "least_direct_gap_at": "X", "band_gap_with_spin_orbit_eV": 0.98, "least_direct_gap_with_spin_orbit_eV": 1.94}, "structure": {"cell": {"a": 6.128}, "sites": [["Li", "4a", 0, 0, 0], ["Ta", "4c", 0.25, 0.25, 0.25], ["Ir", "4b", 0.5, 0.5, 0.5], ["Al", "4d", 0.75, 0.75, 0.75]], "relaxed_in": "r²SCAN", "starting_structure": "a calculated one from the Open Quantum Materials Database"}, "ground_state": {"method": "r²SCAN", "program": "dft", "energy_above_hull_meV_per_atom": 0, "band_gap_eV": 0.67, "band_gap_with_spin_orbit_eV": 0.59, "magnetic_order": "none"}, "run_times": {"this_property": ["HSE06 single point with band energies (4 atoms, 6×6×6 k-mesh, bands at 1 k-point): 7 s on 16 vCPUs (Intel Xeon).", "HSE06 single point (4 atoms, 4×4×4 k-mesh): 3 s on 16 vCPUs (AMD EPYC).", "HSE06+SOC single point (4 atoms, 4×4×4 k-mesh): 16 s on 16 vCPUs (Intel Xeon).", "Together these used 6.9 vCPU-minutes."]}}